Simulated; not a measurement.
{"formula": "TlHg2PaCl6", "space_group": "Fm-3m", "property": "refractive index and optical absorption", "method": {"name": "r²SCAN+rVV10 by independent particles, moved to HSE06's gap, without excitons, local fields, phonons or spin–orbit coupling", "program": "dft", "known_error": "In our tests on 54 crystals with direct gaps over 1.2 eV, it missed the refractive index measured below the gap by 3% on average, while Abbe numbers were about a quarter too high, and absorption near the edge was often only half the measured."}, "notes": ["The onsets share the error of HSE06's gap. In our three tests on gaps that end in an empty f level, HSE06 without spin–orbit coupling lay 0 to 1.1 eV above the measured optical gap.", "In our tests on five halides of Tl or Pb, HSE06's gap with the coupling was 0.4 to 1.0 eV narrower than the measured one.", "The remaining notes are on the crystal's structure and ground state.", "Few compounds of Pa have been made, so a missing competing phase is likelier than usual.", "Where empty 5f levels set the gap, that in r²SCAN+rVV10 can be far narrower than a hybrid functional's, and we haven't tested it against measurement.", "With spin–orbit coupling a gap in r²SCAN+rVV10 is usually too narrow, so it needn't be nearer the real one than the gap without."], "caution": "Some of these results are doubtful; see the notes after them.", "values": {"refractive_index_at_long_wavelengths": 1.9, "electronic_permittivity": 3.62, "refractive_index_at_589_nm": 2.0, "abbe_number": null, "onset_of_direct_absorption_at_1_per_μm_eV": 2.35, "onset_above_band_gap_eV": 0.0, "onset_of_direct_absorption_at_10_per_μm_eV": 4.25, "direct_absorption_at_589_nm_per_μm": 0, "efficiency_of_an_ideal_solar_cell_0.5_μm_thick_by_direct_absorption_percent": 9.4}, "structure": {"cell": {"a": 11.283}, "sites": [["Tl", "4a", 0, 0, 0], ["Hg", "8c", 0.25, 0.25, 0.25], ["Pa", "4b", 0.5, 0.5, 0.5], ["Cl", "24e", 0.2743, 0, 0]], "relaxed_in": "r²SCAN+rVV10", "starting_structure": "a calculated one from the Alexandria database"}, "ground_state": {"method": "r²SCAN+rVV10", "program": "dft", "energy_above_hull_meV_per_atom": 107, "magnetic_order": "none"}, "notes_on_the_results": {"notes": ["Every transition is moved up by 0.91 eV, which makes the least direct gap 2.35 eV, as in HSE06. That is also its band gap.", "The transition across r²SCAN+rVV10's least direct gap, at X, is forbidden or nearly so: its Kane energy 2|p|²/m is under 0.01 eV. The first transition at that point whose mean Kane energy is 1 eV or more lies 2.60 eV higher.", "Up to 9 eV, the mean ε₂, smoothed by 0.1 eV, has 5 peaks, of which the lowest in energy and the most prominent are 0.50 at 2.5 eV, 4.8 at 4.4 eV, 4.1 at 6.5 eV and 10 at 7.4 eV.", "The index doesn't rise from 656 nm to 486, where it is 1.97 and 1.90, so it has no Abbe number.", "Sunlight (AM1.5G) offers 8.2 mA/cm² above the band gap of 2.35 eV, of which a film 500 nm thick on a mirror, with no reflection at its front, absorbs 5.0. With only the radiative loss of a perfect absorber with that gap, a film's efficiency would be 9.4%.", "If p, d or f levels of Tl, Hg and Pa form a band edge, spin–orbit coupling mixes them, which can brighten a weak or forbidden transition, though not one that parity forbids. r²SCAN+rVV10 misplaces the f levels of Pa, so the transitions from or to them are unreliable.", "Spin–orbit coupling, which is left out, narrows the least direct gap by 0.18 eV, and may move the onsets by as much."]}, "run_times": {"this_property": ["HSE06 single point (10 atoms, 4×4×4 k-mesh): 42 s on 16 vCPUs (Intel Xeon).", "r²SCAN+rVV10 single point with independent-particle optics (10 atoms, 4×4×4 k-mesh, 128 bands, k·p interpolation between the k-points): 30 s on 4 vCPUs (AMD EPYC).", "r²SCAN+rVV10 single point with independent-particle optics (10 atoms, 4×4×4 k-mesh, 1 k-point for the optics, 30 empty bands): 19 s on 4 vCPUs (AMD EPYC).", "Together these used 14 vCPU-minutes."]}}